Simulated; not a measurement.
{"formula": "Ba3Ti2VO9", "space_group": "C2/m", "property": "altermagnetism and spin splitting", "method": {"name": "r²SCAN+U (U = 1.4 eV on Ti and 1 eV on V)", "program": "dft", "known_error": "Its classing of a given order agreed with a second analysis for all 137 antiferromagnets in our tests, so it is as sure as the calculated order and structure."}, "notes": ["These values belong to the calculated collinear order, which may well not be the real one, and another order would have others.", "In the calculated order, spins are opposed in half of the V–V pairs at 5.64 Å and in all at 5.66 Å. The real crystal's pattern can be another.", "The remaining notes are on the crystal's structure and ground state.", "r²SCAN+U can choose the wrong magnetic order, or give one to a crystal that really has none.", "A U can give moments to a compound with one d electron that really has none, as it does the metal SrVO₃, and VO₂, whose ions really pair.", "With a U, an order of the d orbitals can distort a crystal far more than it really does."], "caution": "The crystal's structure or ground state is in some doubt; see the notes after the results.", "values": {"is_altermagnet": false, "largest_spin_moment_within_a_sphere_μB": 0.78}, "structure": {"cell": {"a": 9.744, "b": 5.663, "c": 6.913, "beta": 90.57}, "sites": [["Ba", "2a", 0, 0, 0], ["Ba", "4i", 0.3329, 0, 0.3345], ["Ti", "4i", 0.3378, 0, 0.8335], ["V", "2c", 0, 0, 0.5], ["O", "2b", 0, 0.5, 0], ["O", "4e", 0.25, 0.25, 0], ["O", "4i", 0.1544, 0, 0.6586], ["O", "8j", 0.0875, 0.2549, 0.3312]], "relaxed_in": "r²SCAN+U (U = 1.4 eV on Ti and 1 eV on V)", "starting_structure": "a calculated one from the Alexandria database"}, "ground_state": {"method": "r²SCAN+U", "program": "dft", "energy_above_hull_meV_per_atom": 29, "magnetic_order": "antiferromagnetic"}, "notes_on_the_results": {"notes": ["It isn't an altermagnet, since a translation takes one spin's atoms to the other's, which makes the two spins' bands the same at every k-point. None of the orders that were searched is one.", "The remaining notes are on the crystal's structure and ground state.", "The crystal's relaxation began in space group P-3m1 with 15 atoms in the primitive cell, and didn't keep that symmetry.", "The lowest calculated mixture of competing phases rests on the fitted energy of V, with which that metal's compounds are usually off by 0.1 eV for each of its atoms, and seldom by over 0.3. Alloys and other metal-rich compounds of V are left out in r²SCAN+U, and one of them might lower the mixture."]}}